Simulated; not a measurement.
{"series": "Core levels after a step on Ge(100)-(2×1), with one OH and one H on each dimer, and every OH on the same side of the row: AlL₃ binds at O–H and loses L as HL", "what_changes": "the ligand L", "about": "These values are gathered from the members' own records, and the series may have further members that aren't given here. A pair of members is compared in the methods that have both. The methods disagree on it if two put it in opposite orders, each by more than any stated margin, and it's otherwise too close to tell if one is within that margin. Signs are counted likewise. A percentage is null where the mean size is within the margin. Agreement between methods doesn't show that they're right.", "quantities": [{"quantity": "Al 2p3/2 binding energy from the clean face's vacuum level, in eV", "methods_and_checks": ["Plane-wave PAW DFT in VASP 6.6.1, as the difference of total energies with and without a core hole, corrected on a surface for the hole's periodic images. Each functional takes the same structure, which r²SCAN+rVV10 in our DFT code relaxed, mostly from a learned potential's proposal. Each element's binding energies are tied to one measured line, so the functionals' agreement on their size shows little, and it's their changes between members that test them. The runs have a frozen core, and on our test molecules r²SCAN's 2p shifts of Al, Si, P and S were on average 6 to 7% larger than all-electron PySCF's, by up to 0.6 eV, and some metals' were off by as large a share or more. A small shift whose initial- and final-state parts nearly cancel can be off by a larger one. A member with unlike atoms of an element gives the sort that its note names. Unless the quantity names an element, that atom can be of another element from one member to the next, as the one that binds comes first. Outside metals each face has its own zero, its vacuum level, so a change of binding energy between faces includes that of their potentials, and spectra wouldn't show it as it stands. Members can differ in their site and coverage, and their own records have the known errors."], "members": [{"member": "Cl (monomer)", "note": "2p3/2 of Al in AlCl2, bonded to 2 Cl, and to 2 O of the surface; its sort is unchecked against measurements", "r²SCAN": 79.05, "HSE06": 79.01, "PBEsol": 78.82}, {"member": "Me (monomer)", "note": "2p3/2 of Al in C2H6Al, bonded to 2 C, and to 2 O of the surface; its sort is unchecked against measurements", "r²SCAN": 77.33, "HSE06": 77.26, "PBEsol": 77.24}], "agreement": {"margin": 0.1, "all methods": {"on_each_member's_sign": {"agree": 2, "disagree": 0}, "on_each_pair's_order": {"agree": 1, "disagree": 0}}, "HSE06 against r²SCAN": {"on_each_member's_sign": {"agree": 2, "disagree": 0}, "on_each_pair's_order": {"agree": 1, "disagree": 0}, "mean_difference": -0.055, "mean_absolute_difference_as_percent_of_the_mean_size": 0.1, "mean_absolute_difference_in_changes_between_members_as_percent_of_their_mean_size": 1.7}, "PBEsol against r²SCAN": {"on_each_member's_sign": {"agree": 2, "disagree": 0}, "on_each_pair's_order": {"agree": 1, "disagree": 0}, "mean_difference": -0.16, "mean_absolute_difference_as_percent_of_the_mean_size": 0.2, "mean_absolute_difference_in_changes_between_members_as_percent_of_their_mean_size": 8.1}}}]}